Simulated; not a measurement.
{"formula": "Ti6Ir5Ga", "space_group": "C2/m", "property": "electric field gradients and quadrupole couplings", "method": {"name": "r²SCAN", "program": "dft", "known_error": "These runs use the DFT code's usual PAW data, as the ground state did."}, "notes": ["The gradients are for atoms at rest. Vzz is the tensor's principal value of largest size. A coupling is the size of eQVzz/h, for the isotope's tabulated quadrupole moment Q (Stone, IAEA, INDC(NDS)-0833, 2021). A site's number counts its element's sites in the structure's order.", "Spin–orbit coupling is left out, which can move the gradients at and beside Ir. In our tests it moved some heavy elements' by next to nothing, and Bi's in Bi₂Se₃ by over half.", "The gradients are those of the magnetic state, whose order, uneven filling of the orbitals or slight distortion can give a site a gradient or an asymmetry that the structure's symmetry forbids. Where it makes a site's atoms differ, the largest is given. An NQR line leaves out the hyperfine field of that order, which would split it.", "The remaining notes are on the crystal's structure and ground state.", "r²SCAN can give a metal moments that are too large, or that the real one lacks, and can choose the wrong order."], "caution": "Some of these results are doubtful; see the notes after them.", "structure": {"cell": {"a": 13.7, "b": 5.934, "c": 4.528, "beta": 101.92}, "sites": [["Ti", "4g", 0, 0.2495, 0], ["Ti", "8j", 0.1759, 0.248, 0.6334], ["Ir", "2c", 0, 0, 0.5], ["Ir", "4i", 0.158, 0, 0.117], ["Ir", "4i", 0.3443, 0, 0.8926], ["Ga", "2d", 0, 0.5, 0.5]], "relaxed_in": "r²SCAN", "starting_structure": "a calculated one from the Alexandria database"}, "values": {"sites": {"Ti1": {"Vzz_1e21_V_per_m2": 4.33, "asymmetry": 0.34, "isotope": "49Ti", "quadrupole_coupling_size_MHz": 25.9, "highest_NQR_line_MHz": 5.47}, "Ti2": {"Vzz_1e21_V_per_m2": 2.35, "asymmetry": 0.6, "isotope": "49Ti", "quadrupole_coupling_size_MHz": 14.0, "highest_NQR_line_MHz": 2.89}, "Ir1": {"Vzz_1e21_V_per_m2": -4.09, "asymmetry": 0.11, "Vzz_axis": "at 86° to its shortest bond (to Ti)", "isotope": "191Ir", "quadrupole_coupling_size_MHz": 80.6, "highest_NQR_line_MHz": 40.4}, "Ir2": {"Vzz_1e21_V_per_m2": -5.4, "asymmetry": 0.07, "Vzz_axis": "at 80° to its shortest bond (to Ti)", "isotope": "191Ir", "quadrupole_coupling_size_MHz": 106, "highest_NQR_line_MHz": 53.3}, "Ir3": {"Vzz_1e21_V_per_m2": -12.0, "asymmetry": 0.57, "Vzz_axis": "at 60° to its shortest bond (to Ti)", "isotope": "191Ir", "quadrupole_coupling_size_MHz": 237, "highest_NQR_line_MHz": 125}, "Ga": {"Vzz_1e21_V_per_m2": -1.58, "asymmetry": 0.21, "isotope": "69Ga", "quadrupole_coupling_size_MHz": 6.53, "highest_NQR_line_MHz": 3.29}}}, "ground_state": {"method": "r²SCAN", "program": "dft", "energy_above_hull_meV_per_atom": 10, "magnetic_order": "antiferromagnetic"}, "notes_on_the_results": {"notes": ["By Löwdin's projections in the DFT code, Ir1's d orbitals hold 7.95 electrons, and dxy + dx²−y² − (dxz + dyz)/2 − dz² is −0.05, with z along the axis of Vzz; Ir2's d orbitals hold 7.99 electrons, and dxy + dx²−y² − (dxz + dyz)/2 − dz² is −0.05, with z along the axis of Vzz; Ir3's d orbitals hold 7.97 electrons, and dxy + dx²−y² − (dxz + dyz)/2 − dz² is −0.09, with z along the axis of Vzz. These counts move charge from anions to cations, so they compare only between sites with like neighbours, and to about 0.03 electron. A positive imbalance makes Vzz more positive, but uneven p orbitals, which aren't counted, often outweigh it.", "The gradient at Ir1, Ir2 and Ir3 is less sure than the known error says.", "At Ti1, Ti2 and Ga, a coarser mesh of k-points may change the gradient by up to a quarter, or by 0.04 × 10²¹ V/m² where it is small."]}, "run_times": {"this_property": ["r²SCAN single point with electric field gradients (24 atoms, 525 k-points, spin-polarised): 8.1 min on 16 vCPUs (Intel Xeon).", "r²SCAN single point with electric field gradients on a coarser k-mesh as a check (24 atoms, 288 k-points, spin-polarised): 2.5 min on 16 vCPUs (Intel Xeon).", "r²SCAN single point (24 atoms, 288 k-points, spin-polarised): 1.8 min on 16 vCPUs (AMD EPYC).", "Together these used 3.3 vCPU-hours."]}}